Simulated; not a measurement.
{"formula": "Li2Ca2Ta3O10", "space_group": "I4/mmm", "property": "orbital make-up of the electronic states", "method": {"name": "r²SCAN, with Löwdin's projections of the states", "program": "our DFT code", "known_error": "In our tests on 61 crystals, our DFT code and VASP agreed within 0.05 eV on a centre and 1 point on a share nine times in ten, but another choice of orbitals often changes a share by 10 to 60% of itself, and typically moves a centre by 0.1 eV, or by 0.3 for an early metal's d and 0.7 for a metal's p."}, "notes": ["Our DFT code projects the states on free atoms' orbitals, made orthogonal by Löwdin's method, and our own script averages over energy, so counts and shares are approximate.", "A shell's centre is the mean energy of the middle 80% of its filled states, over all its element's atoms, and its marks are the means around their 10% and 90% points. Its count includes its share of the bonds, so a formally empty shell has one too.", "What a shell has below the lowest energy that is counted, as in the 2s bands of N, O and F, is left out, so its count can be short.", "Energies are from the Fermi level, and states are counted down to −12 eV. A shell may have gaps between its marks, so its centre is a mean and needn't be a level. Weight in a distant band can pull a mark far out, and the centre too.", "Densities of states are of both spins, and are converged to about 5%, except beside narrow peaks and in dips. Those at the Fermi level are averaged over about 0.1 eV, so beside a steep edge they take in its tail.", "The rest of the states lies in shells that aren't named, such as most elements' outer s, or in no orbital, as between the atoms. Most metals' empty p shells aren't projected on, so their neighbours' counts and shares take in part of that weight.", "The empty d shell of Ca is projected on for the shares, and not for the counts.", "The d shell of Ca is wide enough to take in part of the neighbours' states, so its weight at the Fermi level can be too high.", "These states are calculated without spin–orbit coupling, which would split Ta 5d."], "values": {"filled_shells": {"Ta 5d": {"electrons_per_atom": 2.5, "centre_eV": -7.58, "lower_mark_eV": -9.2, "upper_mark_eV": -2.5}, "O 2p": {"electrons_per_atom": 5.0, "centre_eV": -6.53, "lower_mark_eV": -8.8, "upper_mark_eV": -4.9}}, "states_at_the_fermi_level_per_eV_per_atom": 0.15, "mean_states_per_eV_per_atom_in_ranges_from_the_fermi_level": {"−1.5 to 0 eV": 0.04, "−0.3 to 0 eV": 0.077, "0 to 0.3 eV": 0.27, "0 to 1.5 eV": 0.33}, "shares_at_the_fermi_level_percent": {"Ta 5d": 79, "O 2p": 14, "Ca 3d": 4, "the rest": 2}, "states_at_the_fermi_level_per_eV_per_atom_of_its_element": {"Ca 3d": 0.056, "Ta 5d": 0.68, "O 2p": 0.037}}, "structure": {"cell": {"a": 3.951, "c": 26.145}, "sites": [["Li", "4d", 0, 0.5, 0.25], ["Ca", "4e", 0, 0, 0.4152], ["Ta", "2a", 0, 0, 0], ["Ta", "4e", 0, 0, 0.1555], ["O", "4c", 0, 0.5, 0], ["O", "4e", 0, 0, 0.075], ["O", "4e", 0, 0, 0.2272], ["O", "8g", 0, 0.5, 0.1447]], "relaxed_in": "r²SCAN", "starting_structure": "a calculated one from the Materials Project"}, "ground_state": {"method": "r²SCAN", "program": "our DFT code", "energy_above_hull_meV_per_atom": 58, "magnetic_order": "none"}, "notes_on_the_results": {"notes": ["Within 1.5 eV of the Fermi level the density of states, per eV and atom and averaged over about 0.1 eV, is highest (0.72) at the upper end of that range. Unaveraged, it is under 0.002, as in a gap or a very light band, from about −4.18 to −1.18 eV.", "The remaining notes are on the crystal's structure and ground state.", "Spin–orbit coupling takes the ground state's density of states at the Fermi level from 0.15 to 0.12 per eV per atom."]}, "run_times": {"this_property": ["Our DFT code, r²SCAN single point with density of states, 2 runs (17 atoms, 9×9×9 k-mesh, 17×17×17 k-mesh for the density of states): 34 s each on 16 vCPUs (AMD EPYC).", "Of these, the runs added for the analysis of the shells (methods run: r²SCAN) used 9.1 vCPU-minutes.", "Of these, the runs added for the analysis of the Fermi level (methods run: r²SCAN) used 9.1 vCPU-minutes.", "A calculation may also rest on runs that weren't added for it."]}}